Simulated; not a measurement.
{"formula": "V5Ru2Rh", "space_group": "I4/mmm", "property": "magnetic ground state among collinear orders", "method": {"name": "r²SCAN", "program": "dft", "known_error": "On metals of V to Ni other than oxides and halides in our tests, it told rightly whether a magnet has a net moment or is an antiferromagnet in 82 of 96, made strong magnets' net moments 14% too large on average, and gave moments to 13 of 22 that have no magnetic order. Its competing phases and elements may have used any of our builds. Put on one zero, their energies agreed within 0.13 meV per atom in nine of ten, but about one magnetic run in fifty ended in another state."}, "notes": ["The moments are spins alone, and a site's is that within a sphere whose radius is about 0.4 of its atom's shortest bond.", "A label such as V1 counts that element's sites, in the structure's order.", "The polarisation is averaged over about 0.1 eV.", "Moments that are too large can reverse the polarisation's sign, as they do in iron.", "In our tests r²SCAN made most magnetic metals' net moments too large, a few by over half. A weak moment can be several times too large, and even a large one may not be real."], "caution": "Some of these results are doubtful; see the notes after them.", "values": {"magnetic_order": "ferrimagnetic", "kind_of_order_is_decided_in_this_method": true, "net_moment_μB_per_formula_unit": 1.89, "magnetisation_T": 0.2, "site_moments_μB": {"V1": -1.09, "V2": 0.78, "Ru": -0.29, "Rh": 0.3}, "spin_polarisation_at_fermi_level_percent": 69, "list_of_orders": [{"order": "the ground state's order (spins opposed in all of the V1–V2 pairs at 2.59 Å and all of the Rh–V1 pairs at 4.23 Å)", "energy_meV_per_magnetic_atom": 0}, {"order": "spins opposed in all of the V1–V2 pairs at 2.59 Å and half of the Rh–V1 pairs at 4.23 Å (0.7 μB on only 3/5 of the V)", "energy_meV_per_magnetic_atom": 21}, {"order": "no moments", "energy_meV_per_magnetic_atom": 31}]}, "structure": {"cell": {"a": 5.981, "c": 6.009}, "sites": [["V", "2a", 0, 0, 0], ["V", "8f", 0.25, 0.25, 0.25], ["Ru", "4c", 0, 0.5, 0], ["Rh", "2b", 0, 0, 0.5]], "relaxed_in": "r²SCAN", "starting_structure": "a calculated one from the Alexandria database"}, "ground_state": {"method": "r²SCAN", "program": "dft", "energy_above_hull_meV_per_atom": 50}, "notes_on_the_results": {"notes": ["By their coarse meshes of k-points, the list's energies can be several meV off.", "Spins are opposed in all of the V1–V2 pairs at 2.59 Å and in none of the V2–V2 pairs at 3.00 Å.", "This is the lowest state found from 13 collinear starts. The list's distances and energies, per V, are from rougher runs with fewer k-points, on the structure relaxed from parallel spins. Some spins of a parallel start turned over by themselves, so there is no relaxed parallel state to compare with."]}}